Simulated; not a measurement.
{"material": "amorphous ZrSiO₄", "defect": "holes trapped by the film itself, singly and as a closed-shell pair", "method": "These results are calculated by density functional theory, in the hybrid HSE06 unless a key names another functional. The film is modelled by 6 periodic cells, with no surface, which were chosen from 8 for a low energy, a wide gap and few dangling bonds. First the learned potential PET-MAD-S 1.6 quenched them from the melt at about 70 K/ps, with springs to keep hot anions from pairing. r²SCAN then aged each by keeping whichever of over 100 local disturbances lowered it, and r²SCAN+rVV10 relaxed it to zero stress. Plain r²SCAN then relaxed its atoms once more. Each site is one cell, with the deepest trap that was found in it at each charge. A pair can lie elsewhere than a single carrier, or switch several bonds, so U needn't be one trap's. Our plane-wave PAW DFT code relaxed each charge at fixed volume and spin, first in r²SCAN (500 eV) from distorted starts and from the neighbouring charges' structures, and then in HSE06 (450 eV) from the best of those, at Γ. Spin–orbit coupling and zero-point motion are left out. Charged cells have Kumagai and Oba's correction, and vertical levels that of Gake et al., both in our own code, with the film's dielectric constants from perturbation theory in r²SCAN, at Γ in one to three of its cells.", "known_error": "In our tests, mostly on vacancies, H and main-group guests in oxides and nitrides, a site's thermodynamic level in HSE06 moved by 0.05 eV in VASP at the same structures (root mean square), by 0.2 in a cell four times as large, and by 0.2 with 60% more starts, which moved a mean of six sites by 0.1. Most hardly moved, and a few by 1 eV or more. Those starts moved HSE06's vertical levels by 0.4 eV, and formation energies in both HSE06 and r²SCAN by 0.2, apart from two sites in Si₃N₄. Where we compared them, HSE06's gaps of such cells lay from about 1.5 eV under measured ones (SiO₂ and AlN) to about 1 over (Nb₂O₅), so whether a level near an edge is in a real film's gap isn't settled.", "check_against_measurements": "In HSE06, eleven vertical levels in amorphous oxides were 0.9 eV from measured absorption, photoemission and detrapping energies (root mean square), which misses our bar of 0.6, though an absorption also has the attraction that these leave out. The error in a change was 1.2 eV, against 2.1 for predicting none. HSE06's thermodynamic levels in two silicate glasses failed against redox potentials in melts: under 80% of pairs were in order, and changes were worse than predicting none. A melt compensates each charge and these cells don't, and the errors follow the defect's charge, by about 1 eV for each unit.", "definitions": "A level is the Fermi level at which two relaxed charges are equal in energy, whatever barrier lies between them. A vertical level keeps the atoms of its first charge, and has no attraction between electron and hole. Each method's edges are its own highest filled and lowest empty levels of the same cell with nothing added. They can be tail states, and they and the film's own traps can lie on the miscoordinated atoms that a fast quench leaves. U is the level at which a charge gains an electron less that at which it loses one. A carrier counts as spread if under about half of it lies in a sphere of 15 atoms' volume. So small a cell can't hold a shallow, hydrogen-like state. A state with no unpaired electron is spin-restricted. Each method has its own state of each charge, which is the lowest that it found, except that one with a spread carrier has to be 0.7 eV lower to count. Charges that weren't tried can be lower, as the film itself can trap further carriers. A bond is any contact within 0.45 Å of the covalent radii's sum that no third atom bridges at over 80°. An atom's spin or share is that in its Voronoi cell.", "charges_tried": ["+2", "+1", "0"], "site": "3 of 6", "the_host_cells_atoms_by_number_of_bonds_in_r2scan": {"O": {"2": 35, "3": 36, "4": 1}, "Si": {"4": 18}, "Zr": {"5": 2, "6": 12, "7": 4}}, "structure_before_relaxing_made_from_the_r2scan_host": {"lattice_angstrom": [[10.848, -0.002, -0.094], [0.002, 11.508, -0.171], [-0.094, -0.176, 11.243]], "positions_angstrom": {"O1": [0.78, 3.13, 5.16], "O2": [8.02, 4.83, 6.69], "O3": [3.99, 6.51, 6.01], "O4": [7.89, 0.67, 5.81], "O5": [2.69, 11.34, 8.39], "O6": [3.62, 6.67, 0.74], "O7": [9.21, 7.22, 9.17], "O8": [5.0, 9.96, 8.96], "O9": [8.06, 8.43, 2.76], "O10": [6.27, 6.5, 0.48], "O11": [8.39, 2.78, 8.98], "O12": [2.01, 3.77, 9.98], "O13": [9.93, 1.72, 6.6], "O14": [1.41, 6.09, 8.55], "O15": [4.26, 0.64, 5.85], "O16": [6.31, 8.15, 7.55], "O17": [3.59, 4.4, 3.79], "O18": [5.92, 10.49, 6.37], "O19": [2.33, 8.51, 7.72], "O20": [8.98, 3.4, 0.19], "O21": [10.34, 4.21, 2.33], "O22": [10.35, 4.62, 9.74], "O23": [9.97, 0.84, 4.06], "O24": [1.38, 7.99, 1.55], "O25": [10.65, 4.18, 7.25], "O26": [-0.04, 9.41, 8.21], "O27": [10.43, 7.43, 3.07], "O28": [1.72, 0.41, 10.93], "O29": [10.73, 1.99, 9.95], "O30": [5.35, 2.07, 4.16], "O31": [4.7, 7.31, 9.29], "O32": [9.02, 5.8, 1.0], "O33": [6.46, 0.85, 8.43], "O34": [1.26, 10.71, 3.89], "O35": [2.81, 1.86, 3.83], "O36": [6.04, 3.16, 10.44], "O37": [8.55, 5.71, 4.28], "O38": [10.49, 9.04, 5.04], "O39": [7.59, 8.79, 5.36], "O40": [4.85, 2.76, 1.59], "O41": [5.09, 6.25, 2.82], "O42": [9.86, 6.91, 6.44], "O43": [4.05, 2.05, 8.38], "O44": [5.1, 8.67, 1.5], "O45": [7.59, 5.12, 9.41], "O46": [1.25, 6.22, -0.11], "O47": [9.02, -0.09, 9.77], "O48": [3.81, 4.74, 8.21], "O49": [2.45, 8.43, 10.49], "O50": [1.62, 5.68, 3.09], "O51": [8.16, 10.02, 7.68], "O52": [7.44, 3.96, 2.23], "O53": [3.29, 8.52, 3.32], "O54": [0.8, 0.64, 2.0], "O55": [7.84, 10.41, 0.95], "O56": [4.06, 1.56, -0.35], "O57": [8.59, 3.05, 4.76], "O58": [6.32, 4.44, 4.81], "O59": [9.15, 1.08, 1.29], "O60": [1.45, 2.14, 7.64], "O61": [3.57, 10.86, 1.86], "O62": [10.12, 10.1, 2.32], "O63": [6.59, 1.1, 0.5], "O64": [7.26, 12.07, 2.9], "O65": [7.05, 8.5, 10.0], "O66": [6.07, 3.52, 7.81], "O67": [5.33, 10.14, 3.67], "O68": [1.95, 2.95, 1.56], "O69": [1.73, 7.52, 5.07], "O70": [9.23, 8.39, 0.35], "O71": [3.9, 3.2, 6.08], "O72": [0.03, 9.95, 10.64], "Si73": [4.3, 9.6, 2.57], "Si74": [7.0, 9.33, 6.71], "Si75": [9.64, 3.15, 10.04], "Si76": [2.3, 7.48, 0.33], "Si77": [6.91, 3.65, 9.17], "Si78": [5.07, 7.05, 1.38], "Si79": [0.38, 2.84, 6.69], "Si80": [5.72, 8.52, 9.04], "Si81": [8.79, 9.31, 1.65], "Si82": [0.07, 11.42, 3.08], "Si83": [4.45, 3.42, 7.59], "Si84": [8.87, 4.24, 1.58], "Si85": [7.67, 0.48, 1.53], "Si86": [1.13, 5.06, 9.76], "Si87": [9.09, 1.59, 5.17], "Si88": [3.94, 2.0, 4.99], "Si89": [7.89, 4.5, 5.12], "Si90": [5.47, 2.21, 0.18], "Zr91": [10.52, 0.35, 11.28], "Zr92": [8.9, 7.65, 4.44], "Zr93": [1.15, 8.77, 3.56], "Zr94": [3.38, 6.45, 4.18], "Zr95": [7.85, 6.7, 10.78], "Zr96": [2.25, 1.83, 9.44], "Zr97": [9.21, 9.27, 9.5], "Zr98": [0.13, 6.18, 1.83], "Zr99": [3.42, 6.66, 7.9], "Zr100": [1.64, 3.61, 3.38], "Zr101": [9.36, 5.58, 7.84], "Zr102": [8.28, 0.62, 8.04], "Zr103": [1.72, 9.8, 9.26], "Zr104": [4.66, 0.03, 7.9], "Zr105": [5.54, 4.06, 3.07], "Zr106": [2.9, 1.21, 1.49], "Zr107": [0.54, 8.17, 6.65], "Zr108": [6.13, 11.68, 4.51]}}, "gap_in_hse06_ev": 5.61, "gap_in_r2scan_ev": 4.39, "levels": [{"charges": "+2/+1", "above_valence_edge_in_hse06_ev": 0.94, "below_conduction_edge_in_hse06_ev": 4.67, "above_valence_edge_in_r2scan_ev": 0.03}, {"charges": "+1/0", "above_valence_edge_in_hse06_ev": 0.73, "below_conduction_edge_in_hse06_ev": 4.88, "above_valence_edge_in_r2scan_ev": 0.0}, {"charges": "+2/0", "above_valence_edge_in_hse06_ev": 0.84, "below_conduction_edge_in_hse06_ev": 4.77, "above_valence_edge_in_r2scan_ev": 0.02}], "vertical_levels": [{"from_charge": "+2", "to_charge": "+1", "above_valence_edge_in_hse06_ev": 5.32, "below_conduction_edge_in_hse06_ev": 0.29}, {"from_charge": "+1", "to_charge": "0", "above_valence_edge_in_hse06_ev": 2.36, "below_conduction_edge_in_hse06_ev": 3.25}], "u_by_charge_in_hse06_ev": {"+1": -0.2}, "states_in_hse06": [{"charge": "+2", "unpaired_electrons": 0, "carriers": "bound", "lowest_of_the_charges_tried_at_fermi_levels": "below 0.84 eV", "correction_included_in_hse06_ev": 0.67, "new_bonds_between_anions": ["O1–O35 at 1.44 Å"], "trapped_pairs": [{"what": "two holes, in a new bond", "mainly_on": [{"atom": "O1", "bonds": "O at 1.45, Si at 1.75, Zr at 2.21 Å"}, {"atom": "O35", "bonds": "O at 1.45, Si at 1.74, Zr at 2.35 Å"}]}], "unpaired_electrons_tried_in_either_method": [0], "starts": {"HSE06": 2, "r²SCAN": 12}, "largest_force_ev_per_angstrom": 0.031, "relaxed_positions_of_atoms_that_moved_over_0.15_angstrom": {"O1": [1.17, 3.06, 5.26], "O4": [7.81, 0.86, 5.77], "O9": [8.05, 8.25, 2.73], "O13": [10.03, 1.63, 6.51], "O15": [4.24, 0.88, 6.03], "O16": [6.21, 8.26, 7.44], "O17": [3.47, 4.38, 3.92], "O18": [5.9, 10.64, 6.32], "O25": [10.68, 4.18, 7.03], "O28": [1.64, 0.29, 10.82], "O30": [4.75, 2.07, 4.0], "O35": [2.13, 2.09, 4.77], "O37": [8.38, 5.75, 4.33], "O40": [5.02, 3.19, 1.44], "O43": [4.05, 2.13, 8.51], "O44": [5.22, 8.61, 1.7], "O48": [3.93, 4.85, 8.49], "O50": [1.71, 5.73, 2.84], "O54": [0.67, 0.55, 1.87], "O55": [7.52, 10.39, 1.28], "O56": [3.99, 1.61, -0.23], "O57": [8.91, 3.16, 4.75], "O58": [6.43, 3.98, 4.83], "O59": [9.01, 0.92, 1.23], "O61": [3.5, 10.67, 1.81], "O62": [9.96, 10.05, 2.33], "O63": [6.41, 1.08, 0.58], "O64": [7.11, 12.39, 2.97], "O67": [5.22, 10.34, 3.7], "O68": [2.27, 2.64, 1.89], "O70": [9.07, 8.5, 0.31], "O71": [3.92, 3.47, 6.3], "Si81": [8.62, 9.29, 1.68], "Si82": [-0.04, 11.35, 2.99], "Si83": [4.5, 3.54, 7.81], "Si85": [7.5, 0.5, 1.62], "Si88": [3.78, 2.26, 5.29], "Zr91": [10.35, 0.29, 11.18], "Zr98": [0.1, 6.3, 1.74], "Zr100": [1.62, 3.78, 3.23], "Zr106": [2.73, 0.81, 1.29], "Zr108": [5.96, 11.91, 4.52]}}, {"charge": "+1", "unpaired_electrons": 1, "carriers": "bound", "correction_included_in_hse06_ev": 0.17, "atoms_with_most_spin": [{"atom": "O68", "spin": 0.89, "bonds": "Zr at 2.13, Zr at 2.17 Å"}], "other_minima": [{"uncorrected_energy_over_this_in_hse06_ev": 0.07, "unpaired_electrons": 1}, {"uncorrected_energy_over_this_in_hse06_ev": 0.34, "unpaired_electrons": 1}, {"uncorrected_energy_over_this_in_hse06_ev": 0.39, "unpaired_electrons": 1}], "unpaired_electrons_tried_in_either_method": [1], "starts": {"HSE06": 6, "r²SCAN": 10}, "largest_force_ev_per_angstrom": 0.029, "relaxed_positions_of_atoms_that_moved_over_0.15_angstrom": {"O54": [0.82, 0.85, 2.03], "O62": [10.15, 10.2, 2.2], "Zr100": [1.63, 3.63, 3.53]}}, {"charge": "0", "unpaired_electrons": 0, "lowest_of_the_charges_tried_at_fermi_levels": "above 0.84 eV", "unpaired_electrons_tried_in_either_method": [0], "starts": {"HSE06": 2, "r²SCAN": 4}, "largest_force_ev_per_angstrom": 0.01, "relaxed_positions_of_atoms_that_moved_over_0.15_angstrom": {"O55": [7.69, 10.4, 1.03]}}]}